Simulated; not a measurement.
{"formula": "LiScBr4", "space_group": "P2/m", "property": "band gap", "method": {"name": "HSE06, without phonons or spin–orbit coupling, but for the values that name the coupling", "program": "dft", "known_error": "In our tests on 150 semiconductors to which it gave 1 to 4 eV, HSE06 missed the measured gap by 0.3 eV on average, and was up to about 1 eV too narrow in ionic ones."}, "notes": ["The change that spin–orbit coupling makes to the gap is from HSE06 made self-consistent with it.", "In our tests on 16 gaps under 4 eV, HSE06 with the coupling was 0.2 eV narrower than measured on average, and it can be 1 eV narrower in an ionic crystal.", "Coordinates of k are in the reciprocal axes of the conventional cell."], "structure": {"cell": {"a": 6.649, "b": 3.854, "c": 6.211, "beta": 90.72}, "sites": [["Li", "1a", 0, 0, 0], ["Sc", "1e", 0.5, 0.5, 0], ["Br", "2m", 0.3379, 0, 0.7522], ["Br", "2n", 0.1794, 0.5, 0.2357]], "relaxed_in": "r²SCAN+rVV10", "starting_structure": "a calculated one from the Alexandria database"}, "values": {"band_gap_eV": 3.6, "gap_type": "indirect, but nearly direct", "valence_top_at": "zone-boundary point k = (0.5, 0, 0)", "conduction_bottom_at": "Γ", "least_direct_gap_eV": 3.63, "least_direct_gap_at": "zone-boundary point k = (0.5, 0, 0)", "band_gap_with_spin_orbit_eV": 3.46, "gap_type_with_spin_orbit": "direct", "valence_top_with_spin_orbit_at": "Γ", "least_direct_gap_with_spin_orbit_eV": 3.46}, "ground_state": {"method": "r²SCAN+rVV10", "program": "dft", "energy_above_hull_meV_per_atom": 12, "band_gap_eV": 2.71, "magnetic_order": "none"}, "run_times": {"this_property": ["HSE06 single point with band energies (6 atoms, 72 k-points, bands at 3 k-points): 8 s on 16 vCPUs (AMD EPYC).", "r²SCAN+SOC single point with band energies (6 atoms, 48 k-points, with a search for the band edges over many further k-points): 5 s on 16 vCPUs (AMD EPYC).", "HSE06+SOC single point with band energies (6 atoms, 72 k-points, bands at 1 k-point): 33 s on 16 vCPUs (AMD EPYC).", "r²SCAN single point, 2 runs (6 atoms): 3 s (60 k-points) and 5 s (224 k-points) on 4 vCPUs (AMD EPYC).", "r²SCAN single point with band energies, 2 runs (6 atoms, 60 k-points): 3 s (bands at 10 k-points) and 5 s (bands at 117 k-points) on 4 vCPUs (AMD EPYC).", "Together these used 13 vCPU-minutes."]}}